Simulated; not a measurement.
{"material": "amorphous Y₉₃Hf₇ oxide", "family": "amorphous high-κ oxides", "design": {"base": "Y", "second": "Hf", "second_percent": 7, "third": null, "third_percent": 0, "fourth": null, "fourth_percent": 0, "nitrogen": 0}, "nominal_atomic_percent": {"Hf": 2.76, "O": 60.55, "Y": 36.69}, "method": "One cell of this glass, which learned potentials quenched from the melt and DFT then relaxed. One cell's values scatter about the glass's. Springs kept the hot anions from pairing. So fast a quench leaves more disorder than a real glass has, and the composition may really crystallise or unmix. VASP then calculated the cells in r²SCAN+rVV10 at one k-point, without spin. A cell counts as relaxed if no force is over 0.15 eV/Å. A learned potential proposes how the ions follow a strain or a field, and directions in which it slides are pinned. That can leave one cell's modulus a fifth too high. The moduli are Voigt's averages, an upper bound. Neighbours are counted within 1.32 times the cation's usual distance to its three nearest anions, and their means are over the cations. The mean bond length averages each kind of bond's median. The formation energy is from the elements' crystals and molecules, whose runs had their own cutoff and k-meshes, with no correction. The electrons' responses are plain r²SCAN's. The spectrum is of independent electrons on a finer mesh, with the empty bands raised by HSE06's shift. Tauc's line is fitted where α is 30,000 to 200,000 per cm, and no gap is given where it ends well below the cells' lowest transitions. The index is at 633 nm, from ε∞ in a finite field, with that spectrum's dispersion.", "check_against_measurements": {"summary": "Against measurements on dense films and bulk glasses of oxides and oxynitrides, this method's mean error, and its root-mean-square error in a change, were: density 1% low and 5% (45 cases); Young's modulus 18% low and 21% (29 cases); index 1% high and 3% (34 cases); dielectric constant κ 3% low and 37% (76 cases); Tauc gap 13% low and 23% (31 cases, and 1 with no value). Over amorphous materials of all sorts, they were 1% high and 2% for 50 bond lengths, and 1% high and 13% for 53 coordination numbers. No formation energy or thermal conductivity was compared.", "properties": {"density": {"bar": "met", "least_change_taken_as_resolved": "12%"}, "Young's modulus": {"bar": "missed, with an error in a change of 21% (23% among films), against a bar of 11% and 64% for predicting no change", "least_change_taken_as_resolved": "26%"}, "refractive index": {"bar": "missed, with an error in a change of 4.1% among films, against a bar of 3.5% and 19% for predicting no change", "least_change_taken_as_resolved": "7%"}, "dielectric constant κ": {"bar": "missed, with an error in a change of 37% (45% among films), against a bar of 15% and 90% for predicting no change", "least_change_taken_as_resolved": "57%"}, "Tauc gap": {"bar": "missed, with an error in a change of 23%, against a bar of 9% and 39% for predicting no change", "least_change_taken_as_resolved": "26%"}, "mean bond length": {"bar": "missed, with an error in a change of 2.7% among films, against a bar of 2% and 22% for predicting no change", "least_change_taken_as_resolved": "4%"}, "mean coordination number": {"bar": "missed, with an error in a change of 13% (15% among films), against a bar of 10% and 69% for predicting no change", "least_change_taken_as_resolved": "17%"}}}, "atoms_in_the_cell": {"Hf": 2, "O": 61, "Y": 38}, "density_g_per_cm3": 5.392, "youngs_modulus_gpa": 107.845, "mean_coordination": 6.175, "mean_bond_length_angstrom": 2.278, "formation_energy_ev_per_atom": -3.797, "static_dielectric_constant": 18.693, "refractive_index": 2.004, "tauc_gap_ev": 5.12, "bulk_modulus_gpa": 105.574, "shear_modulus_gpa": 40.551, "electronic_dielectric_constant": 3.9, "hse06_gap_between_levels_at_gamma_ev": 4.866, "failures": [], "structure_from_the_learned_potential": {"cubic_cell_side_angstrom": 11.353, "positions_angstrom": {"Hf": [[10.833, 1.196, 6.492], [9.35, 2.956, 4.088]], "O": [[6.199, 10.971, 5.598], [5.027, 5.394, 4.526], [5.318, 2.173, 11.167], [5.78, 4.885, 10.452], [11.023, 4.592, 11.095], [2.523, 3.357, 5.129], [7.486, 8.893, 0.675], [2.947, 2.582, 1.696], [7.562, 7.274, 3.841], [5.159, 10.441, 0.005], [0.287, 7.174, 5.889], [9.212, 2.068, 7.492], [8.065, 1.819, 4.997], [5.412, 7.526, 9.262], [2.992, 9.117, 5.884], [5.851, 8.341, 6.262], [4.676, 11.281, 2.755], [0.419, 9.662, 7.722], [10.611, 5.362, 3.944], [8.049, 8.118, 9.526], [2.272, 10.425, 11.04], [10.226, 1.205, 3.399], [2.228, 7.988, 0.981], [3.134, 9.376, 8.595], [6.274, 2.313, 7.282], [10.916, 6.976, 1.487], [0.952, 0.268, 5.346], [2.646, 1.688, 10.254], [8.861, 5.794, 7.508], [0.44, 4.421, 7.745], [2.691, 6.988, 9.665], [3.961, 3.488, 8.145], [1.917, 0.146, 2.369], [10.183, 9.897, 1.207], [5.141, 4.881, 1.859], [2.445, 6.099, 3.999], [8.091, 5.971, 1.272], [8.325, 3.351, 2.286], [2.263, 4.379, 10.189], [10.899, 1.329, 0.105], [3.435, 0.627, 7.734], [8.713, 8.386, 6.657], [8.948, 10.917, 8.982], [5.174, 2.749, 4.145], [6.128, 11.083, 8.545], [9.628, 10.977, 6.106], [1.198, 9.175, 3.527], [8.017, 1.073, 11.237], [11.219, 7.207, 9.279], [6.0, 5.271, 7.286], [11.02, 2.87, 5.344], [7.578, 10.519, 3.005], [2.44, 5.205, 1.333], [0.099, 3.316, 2.361], [5.077, 7.71, 0.759], [0.338, 1.353, 8.315], [8.576, 3.619, 9.68], [2.972, 6.072, 6.906], [9.922, 8.416, 4.075], [8.209, 4.534, 5.027], [4.342, 8.522, 3.425]], "Y": [[6.764, 6.919, 11.05], [6.312, 0.969, 3.903], [0.968, 9.808, 1.331], [7.837, 3.86, 7.243], [4.009, 3.956, 0.151], [4.778, 3.698, 6.099], [9.653, 1.545, 9.686], [7.237, 10.344, 10.33], [9.372, 6.535, 5.375], [9.359, 0.445, 1.6], [11.297, 9.56, 5.432], [1.94, 3.008, 8.542], [1.696, 7.789, 7.814], [4.604, 10.097, 7.161], [3.019, 10.244, 3.993], [10.299, 5.228, 9.051], [0.603, 7.102, 3.425], [10.06, 4.933, 1.676], [3.749, 8.716, 10.579], [3.643, 0.629, 0.796], [7.012, 7.233, 7.737], [5.796, 9.525, 1.94], [1.125, 4.942, 5.722], [9.038, 8.167, 2.012], [3.532, 4.03, 3.28], [7.216, 3.278, 0.044], [7.678, 0.514, 7.04], [1.02, 1.765, 3.648], [9.825, 8.913, 8.502], [3.71, 6.824, 2.107], [7.604, 9.23, 4.935], [1.846, 11.109, 8.974], [4.135, 7.208, 5.346], [4.255, 5.657, 8.777], [1.255, 6.304, 11.139], [4.922, 1.63, 8.954], [1.034, 2.905, 0.442], [6.844, 5.215, 3.277]]}}, "structure_relaxed_by_dft": {"cubic_cell_side_angstrom": 11.321, "positions_angstrom": {"Hf": [[10.787, 1.194, 6.462], [9.361, 2.968, 4.063]], "O": [[6.192, 10.945, 5.574], [5.014, 5.389, 4.506], [5.298, 2.157, 11.155], [5.742, 4.87, 10.415], [10.993, 4.551, 11.049], [2.521, 3.323, 5.117], [7.451, 8.855, 0.67], [2.918, 2.567, 1.718], [7.526, 7.281, 3.791], [5.145, 10.415, 0.016], [0.279, 7.144, 5.857], [9.191, 2.058, 7.489], [8.07, 1.84, 5.015], [5.397, 7.522, 9.232], [2.954, 9.077, 5.878], [5.835, 8.327, 6.234], [4.671, 11.258, 2.766], [0.422, 9.633, 7.702], [10.567, 5.33, 3.911], [8.046, 8.054, 9.504], [2.267, 10.404, 11.009], [10.207, 1.182, 3.423], [2.207, 7.967, 0.992], [3.129, 9.353, 8.564], [6.258, 2.3, 7.271], [10.873, 6.947, 1.466], [0.956, 0.271, 5.338], [2.638, 1.702, 10.234], [8.84, 5.775, 7.466], [0.435, 4.423, 7.722], [2.686, 6.98, 9.639], [3.964, 3.478, 8.131], [1.919, 0.142, 2.367], [10.136, 9.872, 1.198], [5.132, 4.847, 1.842], [2.433, 6.072, 3.992], [8.055, 5.917, 1.251], [8.302, 3.306, 2.271], [2.266, 4.385, 10.139], [10.875, 1.31, 0.123], [3.424, 0.637, 7.709], [8.688, 8.359, 6.638], [8.928, 10.883, 8.968], [5.198, 2.765, 4.135], [6.109, 11.042, 8.528], [9.59, 10.93, 6.082], [1.189, 9.153, 3.517], [7.989, 1.072, 11.206], [11.196, 7.184, 9.255], [5.986, 5.257, 7.262], [11.009, 2.881, 5.341], [7.574, 10.517, 2.98], [2.415, 5.181, 1.331], [0.064, 3.283, 2.364], [5.056, 7.681, 0.759], [0.332, 1.348, 8.284], [8.537, 3.619, 9.654], [2.968, 6.044, 6.881], [9.892, 8.392, 4.057], [8.191, 4.532, 4.994], [4.316, 8.498, 3.419]], "Y": [[6.74, 6.891, 11.007], [6.326, 0.983, 3.89], [0.952, 9.796, 1.322], [7.827, 3.834, 7.19], [3.987, 3.934, 0.147], [4.764, 3.696, 6.09], [9.627, 1.548, 9.672], [7.221, 10.323, 10.319], [9.345, 6.52, 5.355], [9.314, 0.455, 1.618], [11.274, 9.533, 5.42], [1.936, 3.002, 8.496], [1.696, 7.762, 7.784], [4.597, 10.07, 7.14], [3.009, 10.229, 3.997], [10.251, 5.216, 9.021], [0.598, 7.084, 3.4], [10.023, 4.907, 1.652], [3.738, 8.7, 10.552], [3.633, 0.625, 0.805], [6.989, 7.21, 7.706], [5.775, 9.491, 1.951], [1.111, 4.923, 5.691], [9.007, 8.138, 1.995], [3.531, 4.017, 3.276], [7.186, 3.289, 0.062], [7.66, 0.507, 7.031], [1.043, 1.763, 3.645], [9.799, 8.881, 8.49], [3.69, 6.8, 2.099], [7.609, 9.224, 4.912], [1.832, 11.076, 8.94], [4.121, 7.193, 5.326], [4.236, 5.64, 8.762], [1.242, 6.29, 11.092], [4.909, 1.621, 8.94], [1.031, 2.887, 0.441], [6.822, 5.196, 3.265]]}}, "run_times": ["melt and quench on the learned potential PET-MAD-S 1.6 (with VASP's single points, to correct its pressure), 6 runs (99 to 101 atoms): 5,969 to 13,227 s each on 4 vCPUs (AMD EPYC).", "r²SCAN+rVV10 relaxation in VASP, 6 runs (99 to 101 atoms): 401 to 1,537 s each on 16 vCPUs (AMD EPYC, Intel Xeon).", "r²SCAN response to a field in VASP, 4 runs (99 to 101 atoms): 1,137 to 1,834 s each on 16 vCPUs (AMD EPYC, Intel Xeon).", "r²SCAN+rVV10 force constants in VASP, 4 runs (99 to 101 atoms): 628 to 1,070 s each on 16 vCPUs (AMD EPYC).", "r²SCAN+rVV10 elastic constants in VASP, 6 runs (99 to 101 atoms): 785 to 1,728 s each on 16 vCPUs (AMD EPYC, Intel Xeon).", "HSE06 levels in VASP, 4 runs (99 to 101 atoms): 307 to 509 s each on 16 vCPUs (AMD EPYC, Intel Xeon).", "r²SCAN optical spectrum in VASP, 4 runs (99 to 101 atoms): 709 to 1,330 s each on 16 vCPUs (AMD EPYC)."]}